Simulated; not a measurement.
{"formula": "KMgCl3", "space_group": "Pnma", "property": "effective masses", "method": {"name": "r²SCAN without spin–orbit coupling or phonons, as the bare bands' conductivity masses, averaged over each edge's carriers at 300 K", "program": "The DFT code and BoltzTraP2 26.3.1", "known_error": "In our tests against HSE06 with spin–orbit coupling, r²SCAN's mean masses were 8% off for the electrons of 12 semiconductors and 13% off for the holes of nine, which were mostly too light."}, "notes": ["A carrier's mass is the harmonic mean over directions.", "The distance to the next band is the least at one k-point, among the states within 0.1 eV of the edge.", "The remaining notes are on the crystal's structure and ground state.", "The gap of a halide in r²SCAN is typically 25 to 35% too narrow, by our tests."], "values": {"electron_mass_mₑ": 0.45, "electron_masses_by_direction_mₑ": {"along a": 0.43, "along b": 0.44, "along c": 0.47}, "electron_density_of_states_mass_mₑ": 0.44, "effective_density_of_conduction_states_at_300_K_per_cm3": 7.3e+18, "conduction_bottom_at": "Γ", "distance_to_the_next_conduction_band_eV": 1.25, "hole_mass_mₑ": 2.7, "hole_masses_by_direction_mₑ": {"along b": 1.8, "along c": 3.4, "along a": 3.5}, "hole_density_of_states_mass_mₑ": 7.0, "effective_density_of_valence_states_at_300_K_per_cm3": 4.6e+20, "valence_top_at": "Γ", "distance_to_the_next_valence_band_eV": 0.0}, "structure": {"cell": {"a": 7.016, "b": 9.9, "c": 6.936}, "sites": [["K", "4c", 0.0436, 0.25, 0.4894], ["Mg", "4a", 0, 0, 0], ["Cl", "4c", 0.4944, 0.25, 0.5588], ["Cl", "8d", 0.2114, 0.5299, 0.7109]], "relaxed_in": "r²SCAN", "starting_structure": "a calculated one from the Materials Project"}, "ground_state": {"method": "r²SCAN", "program": "dft", "energy_above_hull_meV_per_atom": 9, "magnetic_order": "none"}, "notes_on_the_results": {"notes": ["The remaining notes are on the crystal's structure and ground state.", "The crystal lies 9 meV per atom above another structure of this formula, one from Alexandria in space group Pnma too but with its atoms arranged differently."]}, "run_times": {"this_property": ["r²SCAN single point with band energies, 6 runs (20 atoms, 24 k-points): from 9 s (bands at 30 k-points) to 26 s (bands at 320 k-points) on 16 vCPUs, summing to 1.8 min.", "BoltzTraP2, band interpolation and Boltzmann transport (20 atoms, 13 bands, 502 irreducible k-points): 11 s on 4 vCPUs (Intel Xeon).", "Together these used 29 vCPU-minutes."]}}